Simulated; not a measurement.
{"formula": "Na2Mn2Se3", "space_group": "C2/c", "property": "infrared spectrum", "method": {"name": "r²SCAN, from the harmonic vibrations at Γ and the Born charges, with those charges from Berry phases, and with the electronic permittivity in HSE06", "program": "dft", "known_error": "In our tests of r²SCAN on 200 measured infrared and Raman lines of 41 crystals, half of the frequencies were within 1.6% and nine in ten within 7%, soft ones worst, but no intensity was compared with a measurement; none of those tests was on a magnet."}, "notes": ["By symmetry, the optical modes are 20Ag + 22Bg, seen in Raman spectra alone; and 19Au + 20Bu, seen in infrared spectra alone.", "Only a few kinds of bond are examined in naming a mode's motion, so it may also stretch others.", "The lines are at their harmonic, transverse frequencies. Stability away from Γ wasn't calculated. Intensities are areas, averaged over directions and for a mole of the formula as it's written. A relative one has the largest as 100, and is null where symmetry forbids the line. Brackets give the direction of the field that is absorbed. Only the main shares of the kinetic energy are given.", "The remaining notes are on the crystal's structure and ground state.", "A non-collinear magnetic order, of which none was calculated, may be lower.", "r²SCAN can choose the wrong magnetic order, or give one to a crystal that really has none."], "caution": "Some of these results are doubtful; see the notes after them.", "values": {"infrared_active_lines": 39, "strongest_line_cm-1": 219, "its_intensity_km_per_mol": 180, "total_intensity_km_per_mol": 1070, "highest_polar_longitudinal_frequency_cm-1": 262, "lines": [{"frequency_cm-1": 53, "symmetry": "Au (∥ b)", "relative_intensity": 0, "raman_active": false, "kinetic_energy": "Se 65%, Mn 28%"}, {"frequency_cm-1": 57, "symmetry": "Ag", "relative_intensity": null, "raman_active": true, "kinetic_energy": "Se 73%, Mn 17%"}, {"frequency_cm-1": 57, "symmetry": "Bg", "relative_intensity": null, "raman_active": true, "kinetic_energy": "Se 66%, Mn 21%"}, {"frequency_cm-1": 59, "symmetry": "Au (∥ b)", "relative_intensity": 0, "raman_active": false, "kinetic_energy": "Se 60%, Mn 34%"}, {"frequency_cm-1": 61, "symmetry": "Ag", "relative_intensity": null, "raman_active": true, "kinetic_energy": "Se 56%, Mn 42%"}, {"frequency_cm-1": 62, "symmetry": "Ag", "relative_intensity": null, "raman_active": true, "kinetic_energy": "Se 60%, Mn 32%"}, {"frequency_cm-1": 62, "symmetry": "Bu (⊥ b)", "relative_intensity": 4, "raman_active": false, "kinetic_energy": "Se 62%, Mn 20%, Na 19%"}, {"frequency_cm-1": 65, "symmetry": "Bg", "relative_intensity": null, "raman_active": true, "kinetic_energy": "Se 68%, Mn 17%"}, {"frequency_cm-1": 71, "symmetry": "Ag", "relative_intensity": null, "raman_active": true, "kinetic_energy": "Se 74%"}, {"frequency_cm-1": 73, "symmetry": "Bu (⊥ b)", "relative_intensity": 0, "raman_active": false, "kinetic_energy": "Se 67%, Mn 17%, Na 16%"}, {"frequency_cm-1": 73, "symmetry": "Au (∥ b)", "relative_intensity": 0, "raman_active": false, "kinetic_energy": "Se 58%, Mn 25%, Na 17%"}, {"frequency_cm-1": 74, "symmetry": "Bg", "relative_intensity": null, "raman_active": true, "kinetic_energy": "Se 63%, Mn 31%"}, {"frequency_cm-1": 77, "symmetry": "Bg", "relative_intensity": null, "raman_active": true, "kinetic_energy": "Se 64%, Mn 34%"}, {"frequency_cm-1": 83, "symmetry": "Bu (⊥ b)", "relative_intensity": 0, "raman_active": false, "kinetic_energy": "Se 62%, Mn 30%"}, {"frequency_cm-1": 84, "symmetry": "Bu (⊥ b)", "relative_intensity": 0, "raman_active": false, "kinetic_energy": "Se 53%, Mn 39%"}, {"frequency_cm-1": 85, "symmetry": "Au (∥ b)", "relative_intensity": 0, "raman_active": false, "kinetic_energy": "Se 69%, Mn 22%"}, {"frequency_cm-1": 87, "symmetry": "Ag", "relative_intensity": null, "raman_active": true, "kinetic_energy": "Se 65%, Mn 28%"}, {"frequency_cm-1": 89, "symmetry": "Bg", "relative_intensity": null, "raman_active": true, "kinetic_energy": "Se 62%, Mn 29%"}, {"frequency_cm-1": 91, "symmetry": "Bg", "relative_intensity": null, "raman_active": true, "kinetic_energy": "Se 54%, Mn 30%, Na 16%"}, {"frequency_cm-1": 98, "symmetry": "Bu (⊥ b)", "relative_intensity": 0, "raman_active": false, "kinetic_energy": "Se 58%, Mn 29%"}, {"frequency_cm-1": 100, "symmetry": "Ag", "relative_intensity": null, "raman_active": true, "kinetic_energy": "Se 56%, Mn 28%, Na 16%"}, {"frequency_cm-1": 100, "symmetry": "Au (∥ b)", "relative_intensity": 0, "raman_active": false, "kinetic_energy": "Se 74%, Mn 15%"}, {"frequency_cm-1": 107, "symmetry": "Bg", "relative_intensity": null, "raman_active": true, "kinetic_energy": "Se 78%"}, {"frequency_cm-1": 107, "symmetry": "Bu (⊥ b)", "relative_intensity": 18, "raman_active": false, "kinetic_energy": "Na 73%, Se 20%"}, {"frequency_cm-1": 111, "symmetry": "Bu (⊥ b)", "relative_intensity": 22, "raman_active": false, "kinetic_energy": "Na 60%, Se 33%"}, {"frequency_cm-1": 111, "symmetry": "Ag", "relative_intensity": null, "raman_active": true, "kinetic_energy": "Se 44%, Na 32%, Mn 24%"}, {"frequency_cm-1": 112, "symmetry": "Au (∥ b)", "relative_intensity": 0, "raman_active": false, "kinetic_energy": "Se 47%, Na 39%"}, {"frequency_cm-1": 118, "symmetry": "Au (∥ b)", "relative_intensity": 0, "raman_active": false, "kinetic_energy": "Se 44%, Na 35%, Mn 21%"}, {"frequency_cm-1": 118, "symmetry": "Bg", "relative_intensity": null, "raman_active": true, "kinetic_energy": "Na 81%, Se 16%"}, {"frequency_cm-1": 120, "symmetry": "Ag", "relative_intensity": null, "raman_active": true, "kinetic_energy": "Na 59%, Se 27%"}, {"frequency_cm-1": 122, "symmetry": "Bg", "relative_intensity": null, "raman_active": true, "kinetic_energy": "Na 94%"}, {"frequency_cm-1": 123, "symmetry": "Au (∥ b)", "relative_intensity": 19, "raman_active": false, "kinetic_energy": "Na 77%"}, {"frequency_cm-1": 127, "symmetry": "Ag", "relative_intensity": null, "raman_active": true, "kinetic_energy": "Na 68%, Se 24%"}, {"frequency_cm-1": 128, "symmetry": "Bu (⊥ b)", "relative_intensity": 0, "raman_active": false, "kinetic_energy": "Se 49%, Na 41%"}, {"frequency_cm-1": 134, "symmetry": "Ag", "relative_intensity": null, "raman_active": true, "kinetic_energy": "Na 84%"}, {"frequency_cm-1": 134, "symmetry": "Bu (⊥ b)", "relative_intensity": 29, "raman_active": false, "kinetic_energy": "Na 72%, Se 19%"}, {"frequency_cm-1": 136, "symmetry": "Au (∥ b)", "relative_intensity": 0, "raman_active": false, "kinetic_energy": "Na 68%, Mn 17%"}, {"frequency_cm-1": 137, "symmetry": "Bg", "relative_intensity": null, "raman_active": true, "kinetic_energy": "Na 77%"}, {"frequency_cm-1": 140, "symmetry": "Bu (⊥ b)", "relative_intensity": 9, "raman_active": false, "kinetic_energy": "Na 89%"}, {"frequency_cm-1": 140, "symmetry": "Bg", "relative_intensity": null, "raman_active": true, "kinetic_energy": "Na 77%, Mn 17%"}, {"frequency_cm-1": 142, "symmetry": "Bg", "relative_intensity": null, "raman_active": true, "kinetic_energy": "Na 69%, Se 24%"}, {"frequency_cm-1": 144, "symmetry": "Au (∥ b)", "relative_intensity": 1, "raman_active": false, "kinetic_energy": "Se 56%, Na 40%"}, {"frequency_cm-1": 147, "symmetry": "Ag", "relative_intensity": null, "raman_active": true, "kinetic_energy": "Na 43%, Se 42%"}, {"frequency_cm-1": 147, "symmetry": "Bg", "relative_intensity": null, "raman_active": true, "kinetic_energy": "Na 72%, Se 20%"}, {"frequency_cm-1": 149, "symmetry": "Bu (⊥ b)", "relative_intensity": 36, "raman_active": false, "kinetic_energy": "Na 74%, Se 24%"}, {"frequency_cm-1": 153, "symmetry": "Bu (⊥ b)", "relative_intensity": 72, "raman_active": false, "kinetic_energy": "Na 86%"}, {"frequency_cm-1": 153, "symmetry": "Ag", "relative_intensity": null, "raman_active": true, "kinetic_energy": "Se 42%, Na 42%, Mn 16%"}, {"frequency_cm-1": 154, "symmetry": "Au (∥ b)", "relative_intensity": 4, "raman_active": false, "kinetic_energy": "Na 59%, Se 33%"}, {"frequency_cm-1": 163, "symmetry": "Bg", "relative_intensity": null, "raman_active": true, "kinetic_energy": "Se 58%, Na 21%, Mn 21%"}, {"frequency_cm-1": 166, "symmetry": "Bg", "relative_intensity": null, "raman_active": true, "kinetic_energy": "Se 58%, Na 30%"}, {"frequency_cm-1": 167, "symmetry": "Bu (⊥ b)", "relative_intensity": 5, "raman_active": false, "kinetic_energy": "Se 80%"}, {"frequency_cm-1": 170, "symmetry": "Ag", "relative_intensity": null, "raman_active": true, "kinetic_energy": "Se 87%", "motion": "stretches Mn–Se"}, {"frequency_cm-1": 172, "symmetry": "Au (∥ b)", "relative_intensity": 0, "raman_active": false, "kinetic_energy": "Se 65%, Na 19%, Mn 15%"}, {"frequency_cm-1": 179, "symmetry": "Ag", "relative_intensity": null, "raman_active": true, "kinetic_energy": "Mn 57%, Se 31%", "motion": "stretches Mn–Se"}, {"frequency_cm-1": 181, "symmetry": "Bg", "relative_intensity": null, "raman_active": true, "kinetic_energy": "Mn 46%, Se 44%", "motion": "stretches Mn–Se"}, {"frequency_cm-1": 185, "symmetry": "Bu (⊥ b)", "relative_intensity": 45, "raman_active": false, "kinetic_energy": "Mn 56%, Se 24%, Na 20%", "motion": "stretches Mn–Se"}, {"frequency_cm-1": 186, "symmetry": "Au (∥ b)", "relative_intensity": 2, "raman_active": false, "kinetic_energy": "Mn 70%, Se 25%", "motion": "stretches Mn–Se"}, {"frequency_cm-1": 190, "symmetry": "Ag", "relative_intensity": null, "raman_active": true, "kinetic_energy": "Mn 49%, Se 42%", "motion": "stretches Mn–Se"}, {"frequency_cm-1": 192, "symmetry": "Bu (⊥ b)", "relative_intensity": 37, "raman_active": false, "kinetic_energy": "Mn 48%, Se 43%", "motion": "stretches Mn–Se"}, {"frequency_cm-1": 193, "symmetry": "Bg", "relative_intensity": null, "raman_active": true, "kinetic_energy": "Mn 49%, Se 43%", "motion": "stretches Mn–Se"}, {"frequency_cm-1": 193, "symmetry": "Au (∥ b)", "relative_intensity": 33, "raman_active": false, "kinetic_energy": "Mn 50%, Se 37%", "motion": "stretches Mn–Se"}, {"frequency_cm-1": 199, "symmetry": "Bu (⊥ b)", "relative_intensity": 44, "raman_active": false, "kinetic_energy": "Se 46%, Mn 45%", "motion": "stretches Mn–Se"}, {"frequency_cm-1": 201, "symmetry": "Bg", "relative_intensity": null, "raman_active": true, "kinetic_energy": "Mn 45%, Na 29%, Se 26%", "motion": "stretches Mn–Se"}, {"frequency_cm-1": 202, "symmetry": "Ag", "relative_intensity": null, "raman_active": true, "kinetic_energy": "Mn 49%, Se 46%", "motion": "stretches Mn–Se"}, {"frequency_cm-1": 202, "symmetry": "Au (∥ b)", "relative_intensity": 17, "raman_active": false, "kinetic_energy": "Mn 49%, Se 48%", "motion": "stretches Mn–Se"}, {"frequency_cm-1": 204, "symmetry": "Au (∥ b)", "relative_intensity": 17, "raman_active": false, "kinetic_energy": "Mn 39%, Na 32%, Se 29%", "motion": "stretches Mn–Se"}, {"frequency_cm-1": 205, "symmetry": "Ag", "relative_intensity": null, "raman_active": true, "kinetic_energy": "Mn 47%, Se 29%, Na 24%", "motion": "stretches Mn–Se"}, {"frequency_cm-1": 206, "symmetry": "Bg", "relative_intensity": null, "raman_active": true, "kinetic_energy": "Mn 55%, Se 36%", "motion": "stretches Mn–Se"}, {"frequency_cm-1": 215, "symmetry": "Ag", "relative_intensity": null, "raman_active": true, "kinetic_energy": "Na 53%, Mn 25%, Se 22%", "motion": "stretches Mn–Se"}, {"frequency_cm-1": 218, "symmetry": "Bu (⊥ b)", "relative_intensity": 0, "raman_active": false, "kinetic_energy": "Na 57%, Se 28%"}, {"frequency_cm-1": 218, "symmetry": "Bg", "relative_intensity": null, "raman_active": true, "kinetic_energy": "Mn 49%, Se 34%, Na 17%", "motion": "stretches Mn–Se"}, {"frequency_cm-1": 219, "symmetry": "Au (∥ b)", "relative_intensity": 100, "raman_active": false, "kinetic_energy": "Na 35%, Mn 34%, Se 30%", "motion": "stretches Mn–Se"}, {"frequency_cm-1": 221, "symmetry": "Bu (⊥ b)", "relative_intensity": 3, "raman_active": false, "kinetic_energy": "Mn 62%, Se 32%", "motion": "stretches Mn–Se"}, {"frequency_cm-1": 222, "symmetry": "Ag", "relative_intensity": null, "raman_active": true, "kinetic_energy": "Mn 62%, Se 34%", "motion": "stretches Mn–Se"}, {"frequency_cm-1": 232, "symmetry": "Bg", "relative_intensity": null, "raman_active": true, "kinetic_energy": "Mn 39%, Na 34%, Se 27%", "motion": "stretches Mn–Se"}, {"frequency_cm-1": 234, "symmetry": "Bu (⊥ b)", "relative_intensity": 22, "raman_active": false, "kinetic_energy": "Mn 64%, Se 31%", "motion": "stretches Mn–Se"}, {"frequency_cm-1": 236, "symmetry": "Au (∥ b)", "relative_intensity": 16, "raman_active": false, "kinetic_energy": "Mn 62%, Se 35%", "motion": "stretches Mn–Se"}, {"frequency_cm-1": 242, "symmetry": "Bu (⊥ b)", "relative_intensity": 37, "raman_active": false, "kinetic_energy": "Mn 65%, Se 33%", "motion": "stretches Mn–Se"}, {"frequency_cm-1": 247, "symmetry": "Bg", "relative_intensity": null, "raman_active": true, "kinetic_energy": "Mn 64%, Se 35%", "motion": "stretches Mn–Se"}, {"frequency_cm-1": 249, "symmetry": "Au (∥ b)", "relative_intensity": 0, "raman_active": false, "kinetic_energy": "Mn 58%, Se 36%", "motion": "stretches Mn–Se"}, {"frequency_cm-1": 257, "symmetry": "Ag", "relative_intensity": null, "raman_active": true, "kinetic_energy": "Mn 60%, Se 38%", "motion": "stretches Mn–Se"}]}, "structure": {"cell": {"a": 15.432, "b": 13.788, "c": 7.181, "beta": 117.39}, "sites": [["Na", "4e", 0, 0.068, 0.25], ["Na", "4e", 0, 0.7819, 0.25], ["Na", "8f", 0.1062, 0.416, 0.6443], ["Mn", "8f", 0.1883, 0.2392, 0.2658], ["Mn", "8f", 0.2124, 0.0782, 0.7935], ["Se", "8f", 0.1099, 0.3842, 0.0486], ["Se", "8f", 0.1322, 0.2193, 0.5466], ["Se", "8f", 0.1499, 0.0757, 0.0703]], "relaxed_in": "r²SCAN", "starting_structure": "a calculated one from the Materials Project"}, "ground_state": {"method": "r²SCAN", "program": "dft", "energy_above_hull_meV_per_atom": 0, "magnetic_order": "antiferromagnetic"}, "notes_on_the_results": {"notes": ["Those differ slightly, which adds to the error of any difference between the runs, and can by itself fail a check.", "The field's k-mesh was a little too coarse. So HSE06's response is corrected by half of the change that PBEsol+U shows from that mesh to a converged one, since HSE06's electronic permittivity changed by about that share in our tests. Uncorrected, the mean electronic permittivity is 4.56. In our tests HSE06's electronic permittivity was 5% below the measured one in MnO, and 7 to 25% below PBEsol+U's in four oxides.", "The Born charges, as means over directions and each element's atoms, are 1.20 for Na, 1.59 for Mn and −1.86 for Se. A line's dipole needn't follow from the mean Born charges, since their principal values run from 0.98 to 1.63 for Na, from 1.06 to 1.96 for Mn and from −2.36 to −1.24 for Se.", "The remaining notes are on the crystal's structure and ground state.", "Without a U, the gap in r²SCAN of a compound with moments on an open d shell can be several times too narrow."]}, "run_times": {"this_property": ["r²SCAN finite-difference Γ-point phonons with their ground state (56 atoms, 12 k-points, spin-polarised): 2.5 h on 16 vCPUs (Intel Xeon).", "r²SCAN single point with Berry-phase polarisation, 43 runs (56 atoms, 36 k-points, spin-polarised): 2.2 to 12 min each on 16 vCPUs (Intel Xeon), summing to 4.2 h.", "HSE06 single point (56 atoms, 4 k-points, spin-polarised): 5.6 min on 16 vCPUs (Intel Xeon).", "HSE06 DFPT permittivity and Born charges with their ground state (56 atoms, 4 k-points, spin-polarised): 7.1 h on 32 vCPUs (Intel Xeon).", "PBEsol+U single point, 2 runs (56 atoms, spin-polarised): 30 s (8 k-points) and 67 s (45 k-points) on 16 vCPUs (Intel Xeon).", "PBEsol+U single point with band energies, 2 runs (56 atoms, 45 k-points, spin-polarised): 2.1 min (bands at 26 k-points) and 6.6 min (bands at 69 k-points) on 16 vCPUs (Intel Xeon).", "PBEsol+U DFPT permittivity and Born charges with their ground state (56 atoms, 4 k-points, spin-polarised): 23 min on 16 vCPUs (Intel Xeon).", "PBEsol+U DFPT permittivity and Born charges with their ground state (56 atoms, 12 k-points, further k-points of its own for the field's response, spin-polarised): 8.4 min on 16 vCPUs (Intel Xeon).", "Together these used 346 vCPU-hours."]}}